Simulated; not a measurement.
{"formula": "CsRb3Zn2H8", "space_group": "P-3m1", "property": "refractive index and optical absorption", "method": {"name": "r²SCAN by independent particles, moved to HSE06's gap, without excitons, local fields, phonons or spin–orbit coupling", "program": "dft", "known_error": "In our tests on 54 crystals with direct gaps over 1.2 eV, it missed the refractive index measured below the gap by 3% on average, while Abbe numbers were about a quarter too high, and absorption near the edge was often only half the measured."}, "notes": ["The onsets share the error of HSE06's gap. In our tests on 150 semiconductors to which it gave 1 to 4 eV, HSE06 missed the measured gap by 0.3 eV on average, and was up to about 1 eV too narrow in ionic ones.", "The remaining notes are on the crystal's structure and ground state.", "The gap in r²SCAN is typically 20 to 30% too narrow, by our tests."], "structure": {"cell": {"a": 5.943, "c": 9.827}, "sites": [["Cs", "1a", 0, 0, 0], ["Rb", "1b", 0, 0, 0.5], ["Rb", "2d", "1/3", "2/3", 0.2752], ["Zn", "2d", "1/3", "2/3", 0.7122], ["H", "2d", "1/3", "2/3", 0.5463], ["H", "6i", 0.1819, 0.8181, 0.7645]], "relaxed_in": "r²SCAN", "starting_structure": "a calculated one from the Alexandria database"}, "values": {"refractive_index_at_long_wavelengths": 1.66, "electronic_permittivity": 2.76, "refractive_index_at_589_nm": 1.7, "refractive_index_at_589_nm_by_polarisation": {"across c": 1.69, "along c": 1.73}, "birefringence_at_long_wavelengths": 0.026, "birefringence_at_589_nm": 0.035, "abbe_number": 22, "onset_of_direct_absorption_at_1_per_μm_eV": 4.02, "onset_above_band_gap_eV": 0.03, "onset_of_direct_absorption_at_10_per_μm_eV": 4.88, "direct_absorption_at_589_nm_per_μm": 0, "efficiency_of_an_ideal_solar_cell_0.5_μm_thick_by_direct_absorption_percent": 0.0}, "ground_state": {"method": "r²SCAN", "program": "dft", "energy_above_hull_meV_per_atom": 52, "magnetic_order": "none"}, "notes_on_the_results": {"notes": ["Every transition is moved up by 0.65 eV, which makes the least direct gap 3.99 eV, as in HSE06. That is also its band gap.", "The transition across r²SCAN's least direct gap, at Γ, is allowed: its Kane energy 2|p|²/m is 1.32 eV, as a mean over polarisations (0.00 across c and 4.0 along c).", "Some polarisation reaches 1 per μm at 3.99 eV, and at 4.63 eV all of them do, a spread of 0.64 eV. By axis, it is first reached at 4.63 eV across c and 3.99 eV along c.", "Up to 11 eV, the mean ε₂, smoothed by 0.1 eV, has peaks of 4.7 at 6.6 eV and 1.0 at 10.4 eV."]}, "run_times": {"this_property": ["HSE06 single point with band energies (14 atoms, 36 k-points, bands at 3 k-points): 27 s on 16 vCPUs (Intel Xeon).", "r²SCAN single point with independent-particle optics (14 atoms, 75 k-points, 91 bands, k·p interpolation between the k-points): 57 s on 4 vCPUs (Intel Xeon).", "r²SCAN single point with independent-particle optics (14 atoms, 75 k-points, 1 k-point for the optics, 27 empty bands): 21 s on 4 vCPUs (Intel Xeon).", "Together these used 12 vCPU-minutes."]}}